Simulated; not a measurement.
{"formula": "CoTe", "space_group": "P6_3/mmc", "property": "plasma frequency and Fermi velocity", "method": {"name": "r²SCAN", "program": "The DFT code and BoltzTraP2 26.3.1", "known_error": "In our tests on 28 metals, its plasma frequencies missed the measured ones by 13% in the median and were mostly too high, most of all in the magnets Fe and FeSn, at 1.7 and 2.6 times the measured."}, "notes": ["BoltzTraP2 interpolated the bands from 594 irreducible k-points. The sums over the Fermi surface are at 300 K, without spin–orbit coupling, averaged over magnetic domains. The plasma frequency is Drude's, unscreened. All electrons are taken to have one mean free path λ, which isn't calculated. Correlations that make electrons heavier are left out.", "These are the figures of the magnetic order that is given, and can change much with that order.", "The remaining notes are on the crystal's structure and ground state.", "A non-collinear magnetic order, of which none was calculated, may be lower.", "r²SCAN can give a metal moments that are too large, or that the real one lacks, and can choose the wrong order.", "r²SCAN puts the magnetic metals Cr, Fe and Co too low in energy beside many of their compounds, so this crystal's energy above the hull may be too high."], "caution": "The crystal's structure or ground state is in some doubt; see the notes after the results.", "values": {"plasma_frequency_eV": 2.06, "rms_fermi_velocity_1e5_m_per_s": 3.2, "resistivity_times_mean_free_path_1e-16_ohm_m2": 39.6, "lowest_plasma_frequency_eV": 1.97, "highest_plasma_frequency_eV": 2.24, "resistivity_times_mean_free_path_along_best_axis_1e-16_ohm_m2": 32.3, "resistivity_times_mean_free_path_along_worst_axis_1e-16_ohm_m2": 44.6}, "structure": {"cell": {"a": 4.019, "c": 5.336}, "sites": [["Co", "2a", 0, 0, 0], ["Te", "2c", "1/3", "2/3", 0.25]], "relaxed_in": "r²SCAN", "starting_structure": "a calculated one from the Materials Project"}, "ground_state": {"method": "r²SCAN", "program": "dft", "energy_above_hull_meV_per_atom": 86, "magnetic_order": "antiferromagnetic"}, "notes_on_the_results": {"notes": ["The plasma frequency is 1.97 eV in the ab plane and 2.24 along c, with a root mean square of 2.06.", "The resistivity times λ is 44.6 × 10⁻¹⁶ Ω m² in the ab plane and 32.3 along c, with a harmonic mean of 39.6.", "The remaining notes are on the crystal's structure and ground state.", "In its magnetic order, a distortion strains the crystal by up to 1.2% and shifts atoms by up to 0.04 Å, which is averaged out in the structure that is given."]}, "run_times": {"this_property": ["r²SCAN single point with band energies, 5 runs (8 atoms, 1,664 k-points, spin-polarised): from 49 s to 80 s (both of those: bands at 320 k-points) on 16 vCPUs (AMD EPYC), summing to 5.4 min.", "BoltzTraP2, band interpolation and Boltzmann transport, 3 runs (8 atoms, 12 bands): from 6 s (96 irreducible k-points) to 9 s (594 irreducible k-points) on 4 vCPUs (AMD EPYC), summing to 21 s.", "Together these used 88 vCPU-minutes."]}}